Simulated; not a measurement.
{"material": "amorphous SiO₂/largely crystalline HfO₂ with an oxide layer of 50% Al and 50% Lu", "family": "dipole layers between amorphous silica and largely crystalline hafnia", "design": {"dopant": "Al", "codopant": "Lu", "share": 50}, "added_cations_1e14_per_cm2": {"Al": 3.63, "Lu": 3.63}, "method": "Learned potentials made this structure. NEP89 quenched the two films, and PET-MAD relaxed them, and then, with every mass set to 25 u, melted the middle of the stack at 5000 K, held it at 3200 K for 4.5 ps, cooled it to 1400 K in 9 ps and then to 100 K, and relaxed it. r²SCAN at 500 eV (PAW, Γ point, dipole correction) then relaxed it for up to 12 steps, towards 0.12 eV/Å. Atoms tagged 0 stayed where the potentials put them, and those tagged 2 moved as one body. The undoped stacks' and crystalline oxides' values were calculated beforehand in the DFT code, with the same PAW files. A threshold shift is the vacuum step of a blank, which is the same stack with a layer of HfO₂, less this stack's.", "check_against_measurements": "This method missed its check: for six elements, differences between mean shifts were 0.32 V off, where 0.25 was allowed and predicting no change gives 0.44. That supports a large change's direction, and not its size. The other quantities are unchecked. Measured with Al alone, in other stacks: +40 mV for each 10¹⁴/cm² (Suarez-Segovia et al., IEEE Electron Device Letters), and +0.12 V for 0.56 nm of its oxide (Zheng et al., IEEE Transactions on Electron Devices, 2022). No measured shift was compared for Lu.", "limits": "There is no silicon channel, gate metal or fixed charge, and the layer was put at the interface by hand. The potentials have no explicit long-range electrostatics. PET-MAD's energies favour large dipoles more than r²SCAN's do, so it probably exaggerates differences between layers. The slab's free faces can set its gap. The melt's height is fixed by an assumed volume for each oxide, which the added thickness mostly repeats.", "note": "This is one small glass. Its step scatters from glass to glass by 0.6 to 1.2 V, depending on the layer, so only the mean of many is a prediction. A state's shares are as the DFT code divides it among the atoms, and another division would give other shares.", "zero_of_the_shifts": "The blank only adds HfO₂ to HfO₂, which should shift nothing, yet its vacuum step lies 0.26 ± 0.05 V from that of the stack with no layer, for an unknown cause. So the zero of these shifts is unsure by about that much, and those from the blank were mostly more negative than the measured ones. This layer's mean shift is negative from the blank and positive from the stack with no layer, so the calculation doesn't show which way it moves a threshold.", "threshold_shift_of_all_cells_V": {"mean": -0.135, "standard_error": 0.084, "cells": 128, "mean_from_the_stack_with_no_layer": 0.13}, "r2SCAN": {"vacuum_step_hafnia_less_silica_eV": -0.604, "slab_gap_eV": 4.271, "highest_filled_state_shares": {"Si": 0.0, "O": 0.95, "Hf": 0.05, "Al": 0.0, "Lu": 0.0}, "lowest_empty_state_shares": {"Si": 0.01, "O": 0.55, "Hf": 0.37, "Al": 0.03, "Lu": 0.04}, "threshold_shift_V": -0.923, "largest_force_left_eV_per_angstrom": 0.089, "dopants": {"Al": {"effective_coordination_number": 4.08, "oxygen_bond_angstrom": 1.792, "share_of_its_oxygens_on_Si": 0.06, "share_of_its_oxygens_on_Hf": 0.75}, "Lu": {"effective_coordination_number": 5.23, "oxygen_bond_angstrom": 2.194, "share_of_its_oxygens_on_Si": 0.53, "share_of_its_oxygens_on_Hf": 0.35}}, "Si_O_Si_bridges": 40, "oxygens_on_one_Si": 16, "O_O_bonds": 0}, "structure_from_the_learned_potentials": {"cell_angstrom": [10.5, 10.5, 29.0], "elements": "Si Si O O Si O Si O Si Si O O O O O O Si O O Si O O Si O O O O O Si O O O O Si O O Si Si O O Si O Si Si O O Si Si O O O O O O Si O O O O O O O Si O O Si O Si Si O O Si O O O Hf Hf O Hf Hf O Hf Hf O O O O O O Hf O O O O O O O O O Hf Hf O O O Hf Hf O O O Hf O O O O Hf O Hf O O Hf Hf O Hf Hf Hf Hf O O O O O Hf O Hf O O O O O Hf O O O Hf O Al Lu Al O O Al O Lu Lu O Al O Lu O O O O O O", "tags": "10101111000111100010000110110000000110011110001110101001110001100001000111221222111212212211122122212112111212222121112212112121112222112121112211111111111111111111", "positions_angstrom": [[0.507, 3.814, 11.75], [3.743, 7.962, 6.268], [10.464, 7.248, 15.541], [6.683, 7.696, 8.163], [9.914, 6.673, 12.057], [1.299, 7.995, 9.521], [7.956, 9.79, 10.947], [2.692, 5.616, 9.316], [7.82, 4.75, 7.321], [2.595, 2.684, 7.597], [5.491, 1.182, 6.434], [5.644, 0.863, 18.046], [3.988, 5.051, 13.234], [8.314, 0.769, 11.56], [6.621, 9.855, 10.04], [7.615, 5.301, 8.839], [2.109, 6.927, 8.577], [10.08, 1.79, 8.434], [6.356, 6.79, 10.654], [6.416, 6.373, 9.047], [4.412, 10.348, 8.396], [3.906, 3.559, 7.916], [4.159, 0.345, 6.86], [0.074, 7.9, 12.782], [7.612, 8.653, 12.036], [9.396, 4.462, 7.157], [4.715, 2.686, 12.608], [4.379, 0.644, 10.789], [6.806, 7.455, 6.551], [1.114, 6.364, 7.445], [6.284, 1.548, 8.931], [2.072, 2.208, 9.033], [2.573, 7.153, 5.416], [4.028, 4.717, 9.037], [5.128, 5.672, 8.384], [0.215, 3.693, 10.155], [10.17, 8.149, 9.639], [6.64, 1.864, 7.365], [7.368, 5.939, 6.295], [1.928, 3.194, 12.091], [9.794, 1.203, 12.091], [0.176, 5.255, 12.36], [1.98, 0.64, 15.11], [9.496, 8.738, 6.623], [3.752, 9.564, 5.968], [1.523, 3.654, 6.924], [7.412, 10.019, 15.798], [0.558, 2.203, 9.602], [4.436, 4.236, 10.544], [0.493, 5.216, 5.228], [8.377, 6.317, 12.565], [6.892, 3.44, 7.088], [9.762, 2.869, 12.404], [9.544, 8.254, 8.184], [1.056, 6.641, 5.853], [9.735, 6.825, 10.453], [9.431, 9.418, 10.334], [0.457, 1.186, 10.885], [3.296, 7.754, 7.832], [2.926, 1.389, 6.707], [8.011, 1.134, 6.968], [10.225, 0.441, 13.387], [4.919, 4.238, 12.141], [10.473, 7.84, 5.671], [5.292, 7.533, 5.935], [9.605, 1.288, 6.94], [10.063, 10.273, 6.558], [5.406, 0.342, 9.59], [0.107, 3.94, 6.22], [7.954, 8.522, 6.081], [10.096, 2.412, 5.831], [6.956, 7.141, 12.172], [0.9, 0.255, 18.106], [7.856, 6.412, 16.659], [1.896, 3.996, 21.955], [8.615, 0.495, 23.337], [4.033, 4.683, 15.182], [4.614, 7.5, 21.762], [3.369, 0.497, 23.347], [6.03, 2.246, 22.236], [5.657, 9.212, 20.135], [1.722, 2.053, 17.667], [3.229, 1.66, 12.045], [9.866, 3.999, 21.751], [5.469, 7.035, 17.781], [9.865, 0.498, 21.755], [4.665, 2.25, 23.713], [3.069, 0.712, 16.386], [4.614, 0.501, 21.759], [0.782, 5.747, 22.237], [8.264, 1.214, 19.194], [0.694, 9.367, 20.107], [5.738, 2.299, 20.101], [9.864, 7.498, 21.752], [1.895, 7.499, 21.957], [3.181, 1.842, 19.312], [9.913, 2.25, 23.711], [7.473, 9.248, 23.761], [7.472, 5.743, 23.766], [6.237, 7.405, 15.568], [6.03, 9.247, 22.239], [3.374, 5.896, 19.549], [7.558, 2.529, 14.386], [2.222, 2.247, 23.772], [6.606, 5.331, 17.964], [10.026, 0.625, 19.661], [4.61, 2.883, 15.485], [2.223, 9.248, 23.771], [9.314, 4.505, 15.155], [3.367, 7.497, 23.348], [7.144, 0.497, 21.945], [4.615, 4.004, 21.761], [1.894, 0.497, 21.958], [6.064, 5.893, 20.008], [0.782, 2.247, 22.24], [8.8, 0.258, 16.011], [4.706, 10.033, 16.765], [5.18, 3.957, 18.156], [9.914, 9.243, 23.711], [8.618, 7.493, 23.338], [9.877, 4.027, 19.403], [7.471, 2.244, 23.76], [4.659, 0.488, 19.722], [4.828, 7.387, 19.609], [0.781, 9.246, 22.24], [1.704, 5.83, 18.307], [7.145, 3.997, 21.946], [0.465, 2.305, 20.135], [7.242, 2.719, 16.926], [2.338, 3.889, 18.275], [7.141, 7.495, 21.953], [3.367, 3.997, 23.348], [9.913, 5.744, 23.708], [8.618, 3.994, 23.336], [1.753, 7.813, 17.787], [4.3, 8.369, 15.674], [4.664, 5.748, 23.723], [3.55, 9.544, 18.609], [2.221, 5.748, 23.768], [3.978, 3.786, 19.635], [5.712, 5.433, 15.796], [10.285, 5.349, 17.721], [4.666, 9.25, 23.717], [6.027, 5.745, 22.244], [7.726, 8.778, 14.784], [6.924, 2.247, 18.629], [2.057, 7.681, 15.675], [6.243, 2.283, 15.5], [6.089, 0.474, 15.405], [2.584, 5.665, 16.223], [1.74, 9.308, 18.698], [6.451, 4.616, 12.298], [9.869, 9.074, 14.386], [9.241, 2.428, 15.909], [1.331, 9.661, 15.216], [9.516, 5.914, 16.196], [2.747, 0.776, 13.704], [8.2, 4.166, 13.343], [10.3, 2.714, 17.817], [6.599, 9.115, 16.9], [6.087, 7.12, 13.527], [0.665, 5.488, 20.042], [7.923, 4.079, 19.028], [1.063, 1.898, 15.649]]}, "structure_after_r2SCAN": {"cell_angstrom": [10.5, 10.5, 29.0], "elements": "Si Si O O Si O Si O Si Si O O O O O O Si O O Si O O Si O O O O O Si O O O O Si O O Si Si O O Si O Si Si O O Si Si O O O O O O Si O O O O O O O Si O O Si O Si Si O O Si O O O Hf Hf O Hf Hf O Hf Hf O O O O O O Hf O O O O O O O O O Hf Hf O O O Hf Hf O O O Hf O O O O Hf O Hf O O Hf Hf O Hf Hf Hf Hf O O O O O Hf O Hf O O O O O Hf O O O Hf O Al Lu Al O O Al O Lu Lu O Al O Lu O O O O O O", "tags": "10101111000111100010000110110000000110011110001110101001110001100001000111221222111212212211122122212112111212222121112212112121112222112121112211111111111111111111", "positions_angstrom": [[0.526, 3.722, 11.778], [3.743, 7.962, 6.268], [10.534, 7.013, 15.418], [6.683, 7.696, 8.163], [9.904, 6.574, 11.988], [1.298, 7.984, 9.524], [7.958, 9.739, 10.936], [2.697, 5.62, 9.316], [7.82, 4.75, 7.321], [2.595, 2.684, 7.597], [5.491, 1.182, 6.434], [5.722, 0.603, 17.892], [4.016, 4.924, 13.207], [8.334, 0.721, 11.518], [6.672, 9.819, 9.965], [7.615, 5.301, 8.839], [2.109, 6.927, 8.577], [10.08, 1.79, 8.434], [6.345, 6.774, 10.641], [6.416, 6.373, 9.047], [4.412, 10.348, 8.396], [3.906, 3.559, 7.916], [4.159, 0.345, 6.86], [0.104, 7.81, 12.656], [7.557, 8.636, 12.037], [9.396, 4.462, 7.157], [4.724, 2.577, 12.533], [4.427, 0.541, 10.784], [6.806, 7.455, 6.551], [1.114, 6.364, 7.445], [6.284, 1.548, 8.931], [2.072, 2.208, 9.033], [2.573, 7.153, 5.416], [4.028, 4.717, 9.037], [5.128, 5.672, 8.384], [0.216, 3.632, 10.184], [10.168, 8.081, 9.636], [6.64, 1.864, 7.365], [7.368, 5.939, 6.295], [1.949, 3.112, 12.108], [9.815, 1.102, 12.074], [0.148, 5.162, 12.358], [2.045, 0.415, 14.996], [9.496, 8.738, 6.623], [3.752, 9.564, 5.968], [1.523, 3.654, 6.924], [7.474, 9.751, 15.715], [0.565, 2.16, 9.609], [4.413, 4.174, 10.513], [0.493, 5.216, 5.228], [8.368, 6.264, 12.51], [6.892, 3.44, 7.088], [9.802, 2.755, 12.416], [9.544, 8.254, 8.184], [1.056, 6.641, 5.853], [9.746, 6.708, 10.377], [9.437, 9.321, 10.375], [0.477, 1.103, 10.859], [3.296, 7.754, 7.832], [2.926, 1.389, 6.707], [8.011, 1.134, 6.968], [10.224, 0.306, 13.358], [4.931, 4.136, 12.091], [10.473, 7.84, 5.671], [5.292, 7.533, 5.935], [9.605, 1.288, 6.94], [10.063, 10.273, 6.558], [5.441, 0.306, 9.571], [0.107, 3.94, 6.22], [7.954, 8.522, 6.081], [10.096, 2.412, 5.831], [6.95, 7.106, 12.152], [0.951, -0.046, 17.952], [7.944, 6.163, 16.572], [1.975, 3.665, 21.795], [8.695, 0.164, 23.177], [4.126, 4.411, 15.116], [4.694, 7.17, 21.601], [3.448, 0.166, 23.186], [6.109, 1.916, 22.076], [5.725, 8.895, 19.967], [1.77, 1.776, 17.576], [3.24, 1.555, 11.983], [9.946, 3.668, 21.591], [5.548, 6.707, 17.619], [9.945, 0.167, 21.594], [4.744, 1.92, 23.553], [3.125, 0.504, 16.266], [4.694, 0.17, 21.599], [0.862, 5.416, 22.076], [8.337, 0.915, 19.049], [0.797, 9.044, 19.955], [5.826, 2.0, 19.944], [9.943, 7.168, 21.592], [1.974, 7.168, 21.796], [3.261, 1.55, 19.18], [9.992, 1.919, 23.551], [7.552, 8.917, 23.6], [7.552, 5.412, 23.606], [6.299, 7.154, 15.524], [6.109, 8.916, 22.078], [3.46, 5.6, 19.415], [7.614, 2.329, 14.224], [2.302, 1.917, 23.612], [6.71, 4.993, 17.813], [10.078, 0.278, 19.509], [4.688, 2.6, 15.342], [2.303, 8.917, 23.611], [9.386, 4.281, 15.064], [3.447, 7.167, 23.188], [7.224, 0.166, 21.785], [4.694, 3.674, 21.601], [1.974, 0.167, 21.798], [6.156, 5.57, 19.848], [0.861, 1.916, 22.08], [8.862, -0.001, 15.914], [4.748, 9.811, 16.611], [5.221, 3.683, 17.982], [9.993, 8.913, 23.551], [8.698, 7.163, 23.178], [9.954, 3.718, 19.261], [7.551, 1.914, 23.6], [4.744, 0.192, 19.567], [4.929, 7.06, 19.452], [0.86, 8.916, 22.08], [1.781, 5.549, 18.188], [7.224, 3.666, 21.786], [0.538, 1.962, 19.949], [7.32, 2.461, 16.776], [2.398, 3.605, 18.151], [7.221, 7.164, 21.793], [3.447, 3.666, 23.187], [9.993, 5.414, 23.548], [8.697, 3.664, 23.176], [1.846, 7.529, 17.641], [4.348, 8.126, 15.591], [4.744, 5.417, 23.563], [3.617, 9.299, 18.438], [2.301, 5.417, 23.607], [4.055, 3.493, 19.485], [5.85, 5.14, 15.622], [10.366, 5.094, 17.606], [4.746, 8.919, 23.557], [6.107, 5.414, 22.084], [7.816, 8.483, 14.746], [7.01, 1.945, 18.471], [2.152, 7.393, 15.526], [6.325, 2.017, 15.35], [6.181, 0.208, 15.258], [2.675, 5.392, 16.127], [1.818, 9.025, 18.534], [6.466, 4.492, 12.202], [9.941, 8.882, 14.343], [9.34, 2.177, 15.727], [1.44, 9.415, 15.089], [9.599, 5.682, 16.104], [2.797, 0.582, 13.587], [8.198, 4.059, 13.287], [10.358, 2.459, 17.649], [6.638, 8.872, 16.82], [6.056, 6.995, 13.47], [0.749, 5.167, 19.914], [7.999, 3.761, 18.891], [1.111, 1.652, 15.525]]}, "run_times": ["melt and quench of 2 cells with the learned potential PET-MAD, 64 runs (164 atoms): 1,995 to 9,779 s each on 4 vCPUs (AMD EPYC, Intel Xeon).", "r²SCAN relaxation, 128 runs (164 atoms): 112 to 1,323 s each on 16 vCPUs (AMD EPYC, Intel Xeon).", "HSE06 single point, 4 runs (164 atoms): 465 to 847 s each on 16 vCPUs (AMD EPYC, Intel Xeon)."]}